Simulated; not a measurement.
{"molecule": "TiF2Cl2", "what": "The cross section and rate for the ionisation of dichlorodifluorotitanium by electrons, with its polarisability, in the gas", "formula": "Cl2F2Ti", "about": "Each species is calculated as one molecule in vacuum, in its lowest form found. Molecules are chosen to fill series, and some have never been made.", "series": ["The ions of MF2Cl2, in the gas", "The ions of TiCl2X2, in the gas", "The ions of TiF2X2, in the gas", "The ions of TiFₙCl2, in the gas", "The ions of TiF₄₋ₙClₙ, in the gas", "The ions of TiF2Clₙ, in the gas"], "method": {"structure": "The lowest form found of the neutral, a singlet, from starts that the learned potential OrbMol-v2 proposed. It was relaxed in ωB97X-D3(BJ), in PySCF.", "cross_section": "The binary-encounter-Bethe (BEB) model of Kim and Rudd (Phys. Rev. A 50, 3954), a formula with no fitted constant, on the binding and kinetic energies of Hartree–Fock orbitals from PySCF 2.15.1. Those are in def2-TZVP. The level with the largest share (95%) of the orbital that ωB97X-D3(BJ)'s ion lacks is moved to ωB97M-V's vertical ionisation energy, as is any that lies above that, and the others keep Hartree–Fock's energies, which are often too deep. The rates depend strongly on those levels, so they're rougher than the peak. It's the total over all the ions that a collision gives, but leaves out excitation followed by autoionisation. Orbitals of like energies are listed together. Atoms beyond Ne have that basis uncontracted, and SBKJC core potentials, after Huo and Kim (Chem. Phys. Lett. 319, 576). Ionisation from those cores is left out.", "on_G₀W₀'s_levels": "The same sum, on ωB97X-D3(BJ)'s orbitals in that basis, with their binding energies from PySCF's G₀W₀ (density-fitted, by analytic continuation), and with no level moved. Each estimates a band of the photoelectron spectrum, without spin–orbit coupling, though beyond about 20 eV a real band often breaks up into satellites. Levels that DFT puts deeper than 40 eV only keep DFT's energies, and are marked so. A level's make-up is Löwdin's, in the free atoms' orbitals.", "dipole_and_polarisability": "ωB97M-V without its VV10 term, in PySCF, with all electrons in x2c-TZVPPall and diffuse functions. The polarisability is the electronic part alone, from the dipole in small static fields."}, "checks_against_measurements": ["On 1 measured peak cross section of a transition metal's compound, BEB on Hartree–Fock's levels is off by 0.30 Å² (2.0%), but that is too few to judge. BEB on G₀W₀'s levels is off by 9.7%.", "The rates, and the cross sections away from the peak, aren't checked.", "On 23 measured first photoelectron bands of transition metals' compounds (mostly closed shells), G₀W₀ is off by a mean of 0.25 eV (2.6%) and at most 0.7 eV, which passes the limit of 5% that was set beforehand. Their deeper levels aren't checked.", "On 16 measured polarisabilities (of hydrides, halides, three metallocenes and OsO4), ωB97M-V is off by a mean of 0.31 Å³ (3.6%), which passes the limit of 6% that was set beforehand, as do its trends. It had no case like this one, so this counts as unchecked."], "vertical_ionisation_energy_eV": {"ωB97M-V": 12.25, "PBE0-D3(BJ)": 11.98, "r²SCAN-D4": 11.81, "B2GP-PLYP-D3(BJ)": 12.19, "CCSD(T)": 12.27}, "Hartree–Fock_orbitals_[binding_eV,kinetic_eV,electrons]": [[13.2, 24.6, 2, "moved to the ionisation energy"], [13.7, 25.1, 4], [14.3, 23.7, 2], [15.1, 33.2, 2], [15.3, 28.1, 2], [18.2, 84.1, 2], [18.8, 80.4, 6], [19.5, 85.4, 4], [30.1, 16.3, 4], [43.0, 108.2, 4], [55.9, 66.4, 6], [86.2, 37.8, 2], [716.3, 1013.4, 4]], "BEB_cross_section_Å²": {"15 eV": 0.48, "20 eV": 2.44, "30 eV": 5.77, "50 eV": 8.86, "70 eV": 9.82, "100 eV": 9.95, "200 eV": 8.41, "500 eV": 5.21, "1000 eV": 3.24}, "its_peak": {"eV": 88, "Å²": 10.0}, "BEB_rate_coefficient_for_Maxwellian_electrons_m³_per_s": {"kT = 2 eV": {"value": 7.3e-17, "with_the_methods'_highest_and_lowest_ionisation_energies": [7.3e-17, 8.3e-17]}, "kT = 3 eV": {"value": 9.3e-16, "with_the_methods'_highest_and_lowest_ionisation_energies": [9.3e-16, 1e-15]}, "kT = 5 eV": {"value": 8.4e-15, "with_the_methods'_highest_and_lowest_ionisation_energies": [8.4e-15, 8.8e-15]}, "kT = 10 eV": {"value": 5.5e-14, "with_the_methods'_highest_and_lowest_ionisation_energies": [5.5e-14, 5.6e-14]}}, "on_G₀W₀'s_levels": {"G₀W₀_levels_[binding_eV,kinetic_eV,electrons,make-up]": [[12.4, 25.7, 2, "97% Cl 3p"], [12.7, 29.6, 2, "87% Cl 3p"], [12.9, 26.1, 2, "92% Cl 3p"], [13.3, 25.9, 2, "86% Cl 3p"], [13.8, 36.7, 2, "81% Cl 3p"], [14.1, 29.7, 2, "83% Cl 3p"], [15.6, 85.6, 2, "97% F 2p"], [16.2, 81.3, 6, "87% F 2p"], [16.8, 87.0, 4, "83% F 2p"], [25.1, 16.5, 4, "90% Cl 3s"], [36.6, 110.0, 4, "90% F 2s"], [47.8, 65.2, 6, "96% Ti 3p", "DFT's"], [72.9, 37.1, 2, "98% Ti 3s", "DFT's"], [674.7, 1012.9, 4, "100% F 1s", "DFT's"]], "BEB_cross_section_Å²": {"15 eV": 0.832, "20 eV": 3.37, "30 eV": 7.19, "50 eV": 10.6, "70 eV": 11.6, "100 eV": 11.6, "200 eV": 9.72, "500 eV": 5.97, "1000 eV": 3.69}, "its_peak": {"eV": 86, "Å²": 11.7}, "BEB_rate_coefficient_for_Maxwellian_electrons_m³_per_s": {"kT = 2 eV": 1.1e-16, "kT = 3 eV": 1.3e-15, "kT = 5 eV": 1.1e-14, "kT = 10 eV": 6.9e-14}, "agreement": "Its first level, at 12.37 eV, is 1% above ωB97M-V's vertical ionisation energy without its spin–orbit shift. Its peak is 17% above that on Hartree–Fock's levels, and its rate at kT = 3 eV is 41% above theirs."}, "in_ωB97M-V": {"dipole_moment_D": 0.2, "mean_polarisability_Å³": 9.36}, "atoms_in_ωB97X-D3(BJ)_Å": "Ti 0.000 0.000 0.000; F 0.099 1.203 1.246; F -0.398 -1.525 0.725; Cl -1.544 0.555 -1.417; Cl 1.908 -0.157 -1.017", "run_times": ["ωB97X-D3(BJ) relaxations of a neutral species, with its vibrations, and its single points in four functionals and with spin–orbit coupling, and its ions at that structure, its Hartree–Fock orbitals and its dipole in small fields, in PySCF (5 atoms): 447 s on 4 vCPUs (AMD EPYC).", "ωB97X-D3(BJ) single points of a neutral and its cation, with the neutral's Hartree–Fock orbitals and G0W0 levels, in PySCF (5 atoms): 81 s on 4 vCPUs (Intel Xeon)."]}